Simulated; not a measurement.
{"formula": "Ba3V2O7", "space_group": "I4/mmm", "property": "surface energy and band edges", "of": {"face": "(1 1 2)", "termination": "BaO, with 2 O at 0.14 Å beneath it as cut"}, "method": {"name": "r²SCAN+U (U = 1 eV on V) on a slab, with HSE06 for the band edges that are marked so", "program": "dft", "known_error": "Magnets with a gap are untested, and on ten faces of other crystals ionisation energies were on average 0.8 eV too low in r²SCAN and 0.4 eV off in HSE06, and up to 1.7 and 1.1 too low. No slab in those tests had a U."}, "notes": ["Those differ slightly, which adds to the error of any difference between the runs, and can by itself fail a check.", "The slab was started in the crystal's magnetic order, and no other was tried at the face.", "The band edges are the crystal's own, and leave out the face's states in the gap.", "The moments are sizes, for each element's outermost atoms, however deep those lie. Each is within a sphere whose radius is about 0.4 of its atom's shortest bond, so a change in that bond at the face changes the value by that alone.", "The cut breaks 26.1 Ba–O (2.69 to 2.85 Å) and 6.5 V–O (2.02 Å) bonds per nm², for the two new faces together.", "The slab is bare and stoichiometric. A learned potential (PET-OMat) chose its cut and starting positions, from which r²SCAN+U relaxed it, with its middle held. A reconstruction may have been missed.", "The remaining notes are on the crystal's structure and ground state.", "r²SCAN+U can choose the wrong magnetic order, or give one to a crystal that really has none.", "A U can give moments to a compound with one d electron that really has none, as it does the metal SrVO₃, and VO₂, whose ions really pair."], "caution": "Some of these results are doubtful; see the notes after them.", "structure": {"cell": {"a": 4.03, "c": 20.74}, "sites": [["Ba", "2a", 0, 0, 0], ["Ba", "4e", 0, 0, 0.1796], ["V", "4e", 0, 0, 0.4054], ["O", "2b", 0, 0, 0.5], ["O", "4e", 0, 0, 0.3169], ["O", "8g", 0, 0.5, 0.0938]], "relaxed_in": "r²SCAN+U (U = 1 eV on V)", "starting_structure": "a calculated one from the Open Quantum Materials Database", "slab": {"atoms": 72, "thickness_A": 16.5, "surface_cell": {"a": 5.7, "b": 10.75, "gamma": 90.0}}}, "values": {"surface_energy_J_per_m2": 0.85, "ionisation_energy_eV": 3.67, "electron_affinity_eV": 2.95, "ionisation_energy_hse06_eV": 4.69, "electron_affinity_hse06_eV": 2.52, "gap_at_face_eV": 0.35, "filled_surface_states_above_valence_top_eV": 0.37, "tensile_surface_stress_averaged_over_directions_N_per_m": -1.0, "outer_atoms_move_out_from_slab_middle_A": {"Ba": -0.06, "O": 0.57}, "moment_within_spheres_of_topmost_atoms_μB": {"V": 0.68}, "their_moment_within_spheres_in_the_crystal_μB": {"V": 0.76}}, "ground_state": {"method": "r²SCAN+U", "program": "dft", "energy_above_hull_meV_per_atom": 52, "magnetic_order": "antiferromagnetic"}, "notes_on_the_results": {"notes": ["In HSE06 the crystal and the slab may have their open shells in different states, so its band edges are less sure.", "In the slab's middle, the orbitals that have a U started from the crystal's own filling. Near its faces they went on from a thinner slab's, which had started from that too. The free atoms were slightly shaken. Some or all of the outer V ions ended in another filling than the crystal's. The outer ions' other fillings weren't searched, and one may lie lower.", "Another cut of this face, which the learned potential puts about as low or lower, wasn't calculated to the end or failed a check.", "The remaining notes are on the crystal's structure and ground state.", "The lowest calculated mixture of competing phases rests on the fitted energy of V, with which that metal's compounds are usually off by 0.1 eV for each of its atoms, and seldom by over 0.3. Alloys and other metal-rich compounds of V are left out in r²SCAN+U, and one of them might lower the mixture."]}, "run_times": {"this_property": ["The learned potential PET-OMat, first guess at the structure, which DFT may not use (24 atoms): 13 s on 4 vCPUs (Intel Xeon).", "The learned potential PET-OMat, screening and relaxations of candidate slabs, 5 runs: from 8 s (at most 96 atoms) to 6.3 min (at most 200 atoms, 4 faces) on 16 vCPUs, summing to 17 min.", "r²SCAN+U relaxation in a fixed cell, 10 runs (spin-polarised): from 53 s (24 atoms, 16 k-points, cell with vacuum, 6 steps) to 38 min (120 atoms, 6 k-points, cell with vacuum, 22 steps) on 16 vCPUs (AMD EPYC), summing to 1.8 h.", "r²SCAN+U relaxation in a fixed cell (144 atoms, 8 k-points, spin-polarised, cell with vacuum, 12 steps): 25 min on 32 vCPUs (AMD EPYC).", "r²SCAN+U single point, 14 runs (spin-polarised): from 12 s (24 atoms, 100 k-points) to 12 min (120 atoms, 8 k-points, cell with vacuum) on 16 vCPUs (AMD EPYC), summing to 44 min.", "r²SCAN+U single point with band energies, 4 runs (spin-polarised): from 12 s (24 atoms, 75 k-points, bands at 1 k-point) to 18 min (144 atoms, 10 k-points, bands at 14 k-points, cell with vacuum) on 16 vCPUs (AMD EPYC), summing to 27 min.", "r²SCAN+U single point with band energies (24 atoms, 20 k-points, bands at 1 k-point, spin-polarised): 19 s on 4 vCPUs (AMD EPYC).", "HSE06 single point with band energies (24 atoms, 20 k-points, bands at 1 k-point, spin-polarised): 29 s on 16 vCPUs (AMD EPYC).", "HSE06 single point, with its SCF unconverged, 2 runs (24 atoms, 9 k-points, spin-polarised, cell with vacuum): 1.7 to 2.5 min each on 16 vCPUs (AMD EPYC).", "HSE06 single point (48 atoms, 6 k-points, spin-polarised, cell with vacuum): 2.3 h on 16 vCPUs (AMD EPYC).", "r²SCAN+U relaxation in a fixed cell (96 atoms, 8 k-points, spin-polarised, cell with vacuum, 21 steps): 2.9 h on 32 vCPUs (AMD EPYC).", "Together these used 196 vCPU-hours.", "These runs were for 5 cuts of its faces together."]}}